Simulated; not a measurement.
{"step": "CHNH2* → CNH2* + H*", "face": "IrAl(110)", "about": "Part of a network of reactions for the thermal atomic layer deposition of IrAl on itself. The slab was cut from the crystal at rev-vdW-DF2's lattice (a = 3.006 Å), and is 6.5 Å thick, with its lowest 50% of atoms held and Al and Ir outermost. In rev-vdW-DF2 it had the lowest surface energy, by only 1 to 3%, of 8 endings of 5 low-index faces that aren't polar, each in its smallest cell, at chemical potentials midway between those of the film's equilibria with its two neighbouring solids. In rev-vdW-DF2's tests of this slab with Cl, CO and an adatom, a finer k-mesh than the energies' moved an energy of adsorption by up to 0.04 eV (2.2%), a wider cell (where the site was the same) by 0.02 eV (1.0%), and more held layers by 0.08 eV (4.1%), where the percentages are of those energies' mean size.", "method": "Plane-wave PAW DFT in our DFT code. rev-vdW-DF2 made the structures and vibrations, from starts that learned potentials proposed, and r²SCAN+rVV10, optB88-vdW and RPBE are single points on those structures. optB88-vdW is close kin to rev-vdW-DF2, so their agreement shows little, and RPBE has no dispersion, so it binds large fragments too weakly. A star marks what is adsorbed. Each fragment is alone in its cell on a clean face, where a film that grows is crowded and rough. Energies are electronic, with no zero-point energy unless they say so. The slab is Al32Ir32, with its lowest 32 atoms held, in a cell of 1.02 nm² by 22.5 Å, with a dipole correction. Its k-mesh is 2×2 shifted for structures and 3×3 for energies, which are extrapolated from a Gaussian smearing of 0.2 eV. Each energy had a search for lower electronic states. rev-vdW-DF2's also tested for a magnet, and the other methods have spin only where it found one. Wavenumbers are with the slab held still, so by the reduced mass the stretch of a bond to one of its atoms is too low, by up to about half where that atom is much the lighter. Reactants and products are each at their lowest found, and apart, from runs that aren't among those timed here. Atoms count as bonded within 1.22 times the sum of their covalent radii plus 0.1 Å, and hollows of different stacking aren't told apart.", "search": "The learned potential PET-MAD began 18 scans and 40 guesses with the bonds half made, and refined the lowest, which it also tried at 24 other places. Another learned potential climbed from 32 copies of the lowest tops. DFT tried 2 of the lowest paths, and a lower one may exist. Moves between sites and conformers are taken to be faster than the step. One calculator jumped between all these structures, which is the likely cause of any warning on its trajectory's energy.", "known_errors": ["Against 15 barriers of small molecules on Ru, Rh, Ir and NiAl, derived from measurements (three are those of functionals that match molecular beams, one of them RPBE), the mean absolute error was 0.41 eV (46% of the mean size) in rev-vdW-DF2, 0.50 (55%) in r²SCAN+rVV10, 0.35 (39%) in optB88-vdW and 0.16 (18%) in RPBE. On average rev-vdW-DF2 put the 7 from the gas 0.56 eV (77%) too low, the 5 splittings on the surface 0.29 eV (31%) too low and the 3 recombinations 0.28 eV (22%) too high. In rev-vdW-DF2, 29 differences between them of over 0.2 eV (0.87 on average) were 58% off, and 86% had the right sign. So rev-vdW-DF2 missed our pass mark (0.2 eV and 25%, with differences under 50% off and 85% right in sign). RPBE met it. Trends between faces are barely tested. No measured case had a halogen, a precursor or a large ligand, or was on Mo or a silicide.", "A random 162 steps were searched again on PET-MAD alone, about three times as hard and from another seed. In rev-vdW-DF2 its top was over 0.1 eV lower (about 14% of a typical barrier) in 24, and that much higher in 11. Only 10 of the lower ones were converged saddles that lead to the products, and those were at most 0.5 eV lower.", "As a test of the program alone, VASP made r²SCAN+rVV10 single points on the same structures for 1099 steps of smaller fragments without spin. Its barriers differed from our DFT code's by a mean 0.004 eV (0.6% of their mean size), and by at most 0.03."], "outcome": "The top is a saddle that was converged on DFT's forces, with a negative curvature along its mode. DFT relaxations from its two sides gave the structures before and after it. Those could stop at 0.05 eV/Å, so either may be a shelf and no true minimum.", "top_above_the_reactants_eV": {"rev-vdW-DF2": 0.92, "r²SCAN+rVV10": 0.89, "optB88-vdW": 1.03, "RPBE": 1.0, "range": "0.14 eV, 15% of their mean size (0.14 eV without RPBE)"}, "reaction_energy_eV": {"rev-vdW-DF2": -0.31, "r²SCAN+rVV10": -0.38, "optB88-vdW": -0.21, "RPBE": -0.26, "range": "0.17 eV, 59% of their mean size (0.17 eV without RPBE)", "signs": "agree"}, "rates": {"about": "By transition-state theory, at kT/h over the highest in free energy of the top and the two sides, with no tunnelling, diffusion or count of equivalent paths. Where two fragments meet, a constant is per site, and is to be multiplied by both coverages. The adsorbate's atoms vibrate harmonically on a rigid slab, with imaginary modes and those under 50 cm⁻¹ raised to that, which understates the entropy of what is loosely bound.", "°C": [200, 300, 400], "forward": {"rev-vdW-DF2_zero_point_change_to_the_top_eV": -0.14, "rev-vdW-DF2_prefactor_over_the_top_at_300_°C_per_s": "4.9e+12", "log10_rate_constant_per_s": {"rev-vdW-DF2": [4.3, 5.8, 6.9], "r²SCAN+rVV10": [4.6, 6.1, 7.1], "optB88-vdW": [3.1, 4.8, 6.0], "RPBE": [3.5, 5.1, 6.3], "range": [1.5, 1.3, 1.1], "range_without_RPBE": [1.5, 1.3, 1.1]}}, "backward": {"rev-vdW-DF2_zero_point_change_to_the_top_eV": 0.01, "rev-vdW-DF2_prefactor_over_the_top_at_300_°C_per_s": "2.3e+12", "log10_rate_constant_per_s": {"rev-vdW-DF2": [-0.9, 1.4, 3.0], "r²SCAN+rVV10": [-1.3, 1.0, 2.7], "optB88-vdW": [-0.9, 1.4, 3.0], "RPBE": [-1.1, 1.2, 2.9], "range": [0.4, 0.4, 0.3], "range_without_RPBE": [0.4, 0.4, 0.3]}}}, "in_rev-vdW-DF2": {"apart": {"CHNH2*": "C to 1 Ir", "CNH2*": "C to 2 Ir", "H*": "H to 1 Ir"}, "along_the_path": {"before": {"eV_against_the_top_on_the_structures_mesh": -1.04, "parting_C1–H2_Å": 1.1, "bonded": "C to 1 Ir"}, "top": {"eV_against_the_top_on_the_structures_mesh": 0.0, "parting_C1–H2_Å": 1.3, "bonded": "C to 2 Ir; H to 1 Ir"}, "after": {"eV_against_the_top_on_the_structures_mesh": -0.88, "parting_C1–H2_Å": 2.46, "bonded": "C to 2 Ir; H to 1 Ir"}}, "at_the_top": {"bonds_to_the_slab_Å": {"C1–Ir(s)": [1.97, 2.21], "H2–Ir(s)": [1.77]}, "own_bonds_Å": {"C1–H2": 1.3, "C1–N3": 1.34, "N3–H4": 1.02, "N3–H5": 1.02}, "bader_charge_e": -0.14, "bader_charges_e": {"C1": 0.16, "H2": -0.02, "N3": -1.12, "H4": 0.41, "H5": 0.42}, "work_function_eV": {"clean": 5.22, "with_it": 4.14}, "d_band_centre_of_the_bonded_atoms_when_clean_eV": -1.69, "largest_move_of_a_slab_atom_Å": 0.21, "wavenumbers_cm-1": "274i 66 206 318 408 435 484 680 1018 1145 1317 1572 1716 3397 3522", "structure_Å": "C1 0.00 0.00 1.42; H2 -1.17 -0.54 1.55; N3 0.53 -0.23 2.63; H4 0.18 -0.96 3.26; H5 1.35 0.30 2.93; Ir(s) -1.10 -1.16 -0.11; Ir(s) 0.48 1.17 -0.09"}}, "run_times": ["a search for a fragment's poses with the learned potential PET-MAD (69 atoms): 92 s on 16 vCPUs (AMD EPYC).", "a search for a step's saddles with the learned potential PET-MAD (69 atoms): 966 s on 16 vCPUs (Intel Xeon).", "rev-vdW-DF2 search for a saddle and its ends in our DFT code, with the learned potential PET-MAD choosing the steps, 2 runs (69 atoms): 399 to 407 s each on 16 vCPUs (Intel Xeon).", "rev-vdW-DF2 relaxation of a slab in our DFT code (64 atoms): 18 s on 16 vCPUs (AMD EPYC).", "rev-vdW-DF2 single point on a slab in our DFT code, with a search for lower electronic states, 3 runs (64 to 69 atoms): 18 to 202 s each on 16 vCPUs (AMD EPYC).", "r²SCAN+rVV10 single point on a slab in our DFT code, with a search for lower electronic states, 2 runs (64 to 69 atoms): 67 to 107 s each on 16 vCPUs (AMD EPYC).", "optB88-vdW single point on a slab in our DFT code, with a search for lower electronic states, 2 runs (64 to 69 atoms): 24 to 46 s each on 16 vCPUs (AMD EPYC, Intel Xeon).", "RPBE single point on a slab in our DFT code, with a search for lower electronic states, 2 runs (64 to 69 atoms): 18 to 27 s each on 16 vCPUs (AMD EPYC).", "searches for saddles and their ends with a learned potential, and not DFT (69 atoms): 39 s on one shared H100.", "rev-vdW-DF2 force constants of an adsorbate by finite differences in our DFT code (69 atoms): 299 s on 16 vCPUs (AMD EPYC)."]}